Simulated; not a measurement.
{"formula": "Cd3Te2Se", "space_group": "Cc", "property": "point defect", "of": {"defect": "Se vacancy"}, "method": {"name": "r²SCAN+rVV10 supercell at one k-point, searched from several starting structures in PBEsol, corrected for its size, and set against HSE06's band edges", "program": "VASP 6.6.1, with our DFT code for the band edges and the permittivity, and pydefect 0.10.1 for the correction", "known_error": "Seven anion vacancies' levels were 0.6 eV from measured ones on average; formation energies were 0.5 eV off for Schottky and Frenkel pairs, nearly all in halides, and a like calculation of neutral oxygen vacancies was 0.8 eV off."}, "notes": ["Charges from +2 to −2 were calculated, in a supercell of 48 atoms whose images lie 11.9 Å apart. There, at one mean-value k-point, away from Γ, VASP relaxed 13 defect structures with PBEsol, and then, with r²SCAN+rVV10, the best at each charge that the defect held. A relaxation stops, often at its first step in the second functional, once it is predicted to gain under 4 meV more in the first or 8 meV in the second, and that gain is counted. One that runs out of steps may have up to 50 meV left. The size correction (after Kumagai and Oba) uses a static permittivity of 10.4.", "Only the nearest neighbours are listed, so longer bonds may be left out.", "The remaining notes are on the crystal's structure and ground state.", "Without spin–orbit coupling, a narrow gap in r²SCAN+rVV10 of a compound of Sb, Te, Hg or Tl can be too wide as well as too narrow.", "With spin–orbit coupling a gap in r²SCAN+rVV10 is usually too narrow, so it needn't be nearer the real one than the gap without."], "values": {"host_band_gap_eV": 1.47, "stable_charges": [2, 0], "transition_levels": [{"charges": "+2/0", "above_valence_band_eV": 0.7, "below_conduction_band_eV": 0.77}], "formation_energy_with_fermi_level_at_valence_band_top_eV": {"+2": 0.19, "0": 1.59, "-1": 3.22, "-2": 4.74}, "formation_energy_with_fermi_level_in_mid_gap_eV": 1.59, "growth_for_these_energies": {"favours_the_defect": "most", "chemical_potentials_from_elements_at_0_K_eV": {"Se": -1.45}, "in_equilibrium_with": ["the phases into which the crystal would decompose, in its place", "elemental Cd", "solid CdSe from the Materials Project"]}, "opposite_growth": {"chemical_potentials_from_elements_at_0_K_eV": {"Se": -0.42}, "in_equilibrium_with": ["the phases into which the crystal would decompose, in its place", "elemental Te", "solid CdSe from the Materials Project", "solid CdTe from the Materials Project"], "adds_to_formation_energy_eV": 1.03}}, "structure": {"cell": {"a": 7.808, "b": 13.531, "c": 7.801, "beta": 109.37}, "sites": [["Cd", "4a", 0, 0.0756, 0], ["Cd", "4a", 0.0038, 0.2404, 0.5182], ["Cd", "4a", 0.0236, 0.4164, 0.0196], ["Te", "4a", 0.3831, 0.0846, 0.1373], ["Te", "4a", 0.3844, 0.2533, 0.6368], ["Se", "4a", 0.3839, 0.42, 0.138]], "relaxed_in": "r²SCAN+rVV10", "starting_structure": "a calculated one from the Alexandria database"}, "ground_state": {"method": "r²SCAN+rVV10", "program": "our DFT code", "energy_above_hull_meV_per_atom": 7, "magnetic_order": "none"}, "notes_on_the_results": {"notes": ["Aligned by the mean electrostatic potential, HSE06's valence-band top lies 0.23 eV below r²SCAN+rVV10's, and its conduction-band bottom 0.21 eV above r²SCAN+rVV10's, whose gap is 1.03 eV with the supercell's settings. These values leave out spin–orbit coupling, which narrows the ground state's gap by 0.21 eV. Unless it is said below, a deep level stays put while those edges move, so its depth changes by that edge's shift.", "The level (+2/0) takes more than one electron at once (negative U), and there the charge +1 lies 0.71 eV higher by a hydrogen-like estimate. No negative state was found to be stable in the gap (though the crossing (0/−1) lies only 0.16 eV inside the conduction band).", "At a charge of +2, its 4 nearest Cd (at first 2.66 Å away) move about 0.75 Å outwards. At a charge of 0, its 4 nearest Cd (at first 2.66 Å away) move by up to 0.8 Å outwards and 0.6 Å inwards.", "At a charge of −2 it or the atoms near it can rearrange, but the best such structure that was found misses being stable by 0.21 eV where it comes nearest: one Cd atom nearby moves 1.1 Å towards the site, and then has 1 Cd at 2.76 Å and 2 Te at 2.91 to 2.98 Å, while 3 other Cd atoms move 0.6 to 0.8 Å towards the site.", "These energies put the crystal 7 meV per atom above its competing phases of other formulas, which is within the functional's error, so it is taken as level with them, which narrows the chemical potentials' range or fixes them."]}, "run_times": {"this_property": ["Our DFT code, r²SCAN single point, 2 runs (12 atoms): 49 s (3×3×3 k-mesh) and 52 s (108 k-points) on 4 vCPUs.", "Our DFT code, r²SCAN single point with band energies, 2 runs (12 atoms, 3×3×3 k-mesh): 15 s (bands at 5 k-points) and 65 s (bands at 80 k-points) on 4 vCPUs.", "Our DFT code, HSE06 single point (12 atoms, 36 k-points): 3.1 min on 16 vCPUs (AMD EPYC).", "Our DFT code, r²SCAN single point with band energies (12 atoms, 60 k-points, bands at 4 k-points): 60 s on 4 vCPUs (Intel Xeon Platinum 8259CL).", "Our DFT code, r²SCAN DFPT Γ-point phonons, permittivity and Born charges with their ground state (12 atoms, 4×4×4 k-mesh, 6×6×6 k-mesh for the density and further k-points of its own for the field's response): 17 s on one H100 GPU.", "pydefect, finite-size charge corrections, 13 runs: 2 s each on 4 vCPUs (Intel Xeon), summing to 26 s.", "Its runs, timed or not, include those on the perfect crystal, and any on an element, but not those behind its hull of competing phases."]}}